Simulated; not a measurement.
{"formula": "Ag2MgSiTe4", "space_group": "I-42m", "property": "point defect", "of": {"defect": "Ag on Mg's site"}, "method": {"name": "DD-RSH-CAM supercell at one k-point, with the atoms held where r²SCAN+rVV10 left them after a search in PBEsol, and corrected for its size", "program": "VASP 6.6.1, with our DFT code for the band gap and the permittivities, and pydefect 0.10.1 for the correction"}, "notes": ["Charges from +1 to −3 were calculated, in a supercell of 48 atoms whose images lie 11.7 Å apart. There, at one mean-value k-point, away from Γ, VASP relaxed 15 defect structures with PBEsol, and then, with r²SCAN+rVV10, the best at each charge that the defect held. A relaxation stops, often at its first step in the second functional, once it is predicted to gain under 4 meV more in the first or 8 meV in the second, and that gain is counted. One that runs out of steps may have up to 50 meV left. The size correction (after Kumagai and Oba) uses a static permittivity of 9.8 to 9.9 by axis.", "The remaining notes are on the crystal's structure and ground state.", "r²SCAN+rVV10 puts Cu's and Ag's filled d levels too high, so such a compound's gap is typically 0.6 to 1.1 eV too narrow, and can close.", "With spin–orbit coupling a gap in r²SCAN+rVV10 is usually too narrow, so it needn't be nearer the real one than the gap without."], "caution": "Some of these results are doubtful; see the notes after them.", "values": {"stable_charges": null, "transition_levels": null}, "structure": {"cell": {"a": 6.27, "c": 12.535}, "sites": [["Ag", "4d", 0, 0.5, 0.25], ["Mg", "2a", 0, 0, 0], ["Si", "2b", 0, 0, 0.5], ["Te", "8i", 0.2297, 0.2297, 0.3799]], "relaxed_in": "r²SCAN+rVV10", "starting_structure": "a calculated one, made by putting other elements into a structure from the Materials Project or the Crystallography Open Database and relaxing it with the learned potential PET-OMat"}, "ground_state": {"method": "r²SCAN+rVV10", "program": "our DFT code", "energy_above_hull_meV_per_atom": 30, "magnetic_order": "none"}, "notes_on_the_results": {"notes": ["VASP then ran DD-RSH-CAM on three of the defect's structures and on the perfect cell, with the atoms held. Those are the states that were stable in r²SCAN or might become so, with any other spin that lay lowest in PBEsol but that neither of the two could hold, and the hybrid hasn't tested any other charge. The valence-band top is the perfect cell's highest level, moved by r²SCAN's step from its k-point to the true top, and the gap of 1.7 eV is DD-RSH-CAM's by our DFT code. These values leave out spin–orbit coupling, which narrows the ground state's gap by 0.18 eV. DD-RSH-CAM's share of exact exchange falls from 100% at short range to 12% at long range, which is the inverse of the crystal's electronic permittivity, and is half way between at 0.4 Å.", "Its levels in DD-RSH-CAM aren't settled, since at a charge of 0 a carrier has a wide orbital, which in so small a cell gains up to 0.2 eV too much by exchange with itself.", "Counting from the valence-band top, the study from r²SCAN+rVV10's energies, in HSE06's gap of 1.4 eV, has (0/−1) at 0.14 eV. That puts (0/−1) 1.28 eV below HSE06's conduction-band bottom.", "These further numbers aren't settled. By DD-RSH-CAM's own states, at +1, 0 and −1, (0/−1) lies 0.32 eV above the valence-band top. The energy of so spread a hole depends on the cell. At its one k-point, the perfect crystal's highest filled level lies 0.09 eV below the valence-band top, and the hole gains up to 0.20 eV by exchange with itself."], "on_the_method": {"known_error": "This sort of defect wasn't checked systematically, but donors' levels deeper than 0.1 eV were 0.4 eV from measured ones on average, and anion vacancies' 0.2 eV."}}, "run_times": {"this_property": ["Our DFT code, r²SCAN DFPT permittivity and Born charges with their ground state (8 atoms, 5×5×5 k-mesh, further k-points of its own for the field's response): 1.8 min on 4 vCPUs (Intel Xeon 6975P-C).", "Our DFT code, RPA@r²SCAN dielectric matrix at one q-point with its ground state (8 atoms, 4 k-points, 1,028 empty bands, 150 eV screening cutoff): 34 s on 16 vCPUs (AMD EPYC).", "Our DFT code, DD-RSH-CAM single point (8 atoms, 75 k-points): 72 s on 16 vCPUs (AMD EPYC).", "Our DFT code, DD-RSH-CAM's screened stand-in single point with band energies (8 atoms, 75 k-points, bands at 2 k-points): 1.8 min on 16 vCPUs (AMD EPYC).", "Our DFT code, r²SCAN single point, 2 runs (8 atoms): 10 s (36 k-points) and 12 s (147 k-points) on 4 vCPUs (AMD EPYC).", "Our DFT code, r²SCAN single point with band energies, 2 runs (8 atoms, 36 k-points): 12 s (bands at 17 k-points) and 16 s (bands at 39 k-points) on 4 vCPUs (AMD EPYC).", "Our DFT code, HSE06 single point with band energies (8 atoms, 75 k-points, bands at 3 k-points): 78 s on 16 vCPUs (AMD EPYC).", "Our DFT code, r²SCAN single point with band energies (8 atoms, 75 k-points, bands at 4 k-points): 12 s on 4 vCPUs (Intel Xeon Platinum 8488C).", "Our DFT code, r²SCAN DFPT Γ-point phonons, permittivity and Born charges with their ground state (8 atoms, 5×5×5 k-mesh, 7×7×7 k-mesh for the density and further k-points of its own for the field's response): 4.6 min on 4 vCPUs (Intel Xeon 6975P-C).", "pydefect, finite-size charge corrections, 17 runs: 2 to 3 s each on 4 vCPUs, summing to 37 s.", "Its runs, timed or not, include those on the perfect crystal, and the semilocal search for the defect's structures."]}}